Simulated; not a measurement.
{"formula": "Ba3In2WO9", "space_group": "Immm", "property": "electric field gradients and quadrupole couplings", "method": {"name": "r²SCAN", "program": "dft", "known_error": "In our tests on 74 crystals, 83 quadrupole couplings of various elements lay typically 10% from the measured ones, and within 25% four times in five, though small ones can be far off."}, "notes": ["The gradients are for atoms at rest. Vzz is the tensor's principal value of largest size. A coupling is the size of eQVzz/h, for the isotope's tabulated quadrupole moment Q (Stone, IAEA, INDC(NDS)-0833, 2021). A site's number counts its element's sites in the structure's order.", "Spin–orbit coupling is left out, which can move the gradients at and beside In and W. In our tests it moved some heavy elements' by next to nothing, and Bi's in Bi₂Se₃ by over half.", "We haven't compared a gradient at W with measurement, so the known error doesn't cover it.", "The remaining notes are on the crystal's structure and ground state.", "The gap in r²SCAN is typically 20 to 30% too narrow, by our tests."], "caution": "Some of these results are doubtful; see the notes after them.", "structure": {"cell": {"a": 5.891, "b": 8.334, "c": 17.685}, "sites": [["Ba", "4g", 0, 0.234, 0], ["Ba", "8l", 0, 0.2586, 0.3383], ["In", "2b", 0, 0.5, 0.5], ["In", "2c", 0.5, 0.5, 0], ["In", "4i", 0, 0, 0.1701], ["W", "4j", 0.5, 0, 0.3332], ["O", "4h", 0, 0.2424, 0.5], ["O", "8l", 0, 0.2694, 0.1714], ["O", "8m", 0.2495, 0, 0.0872], ["O", "8m", 0.2636, 0, 0.2563], ["O", "8m", 0.2713, 0, 0.4095]], "relaxed_in": "r²SCAN", "starting_structure": "a calculated one from the Materials Project"}, "values": {"sites": {"Ba1": {"Vzz_1e21_V_per_m2": -3.28, "asymmetry": 0.82, "isotope": "137Ba", "quadrupole_coupling_size_MHz": 18.7, "highest_NQR_line_MHz": 10.3}, "Ba2": {"Vzz_1e21_V_per_m2": -3.52, "asymmetry": 0.12, "isotope": "137Ba", "quadrupole_coupling_size_MHz": 20.1, "highest_NQR_line_MHz": 10.1}, "In1": {"Vzz_1e21_V_per_m2": -2.75, "asymmetry": 0.88, "Vzz_axis": "along c", "isotope": "115In", "quadrupole_coupling_size_MHz": 51.4, "highest_NQR_line_MHz": 7.99}, "In2": {"Vzz_1e21_V_per_m2": -23.7, "asymmetry": 0.01, "Vzz_axis": "along b (towards a neighbouring O)", "isotope": "115In", "quadrupole_coupling_size_MHz": 442, "highest_NQR_line_MHz": 73.7}, "In3": {"Vzz_1e21_V_per_m2": 11.4, "asymmetry": 0.19, "Vzz_axis": "along b (towards a neighbouring O)", "isotope": "115In", "quadrupole_coupling_size_MHz": 213, "highest_NQR_line_MHz": 35.4}, "W": {"Vzz_1e21_V_per_m2": 2.68, "asymmetry": 0.3}, "O1": {"Vzz_1e21_V_per_m2": 8.44, "asymmetry": 0.03, "isotope": "17O", "quadrupole_coupling_size_MHz": 5.23, "highest_NQR_line_MHz": 1.57}, "O2": {"Vzz_1e21_V_per_m2": 3.49, "asymmetry": 0.04, "isotope": "17O", "quadrupole_coupling_size_MHz": 2.16, "highest_NQR_line_MHz": 0.647}, "O3": {"Vzz_1e21_V_per_m2": 7.38, "asymmetry": 0.1, "isotope": "17O", "quadrupole_coupling_size_MHz": 4.57, "highest_NQR_line_MHz": 1.37}, "O4": {"Vzz_1e21_V_per_m2": 4.58, "asymmetry": 0.25, "isotope": "17O", "quadrupole_coupling_size_MHz": 2.84, "highest_NQR_line_MHz": 0.84}, "O5": {"Vzz_1e21_V_per_m2": 3.08, "asymmetry": 0.27, "isotope": "17O", "quadrupole_coupling_size_MHz": 1.91, "highest_NQR_line_MHz": 0.564}}}, "ground_state": {"method": "r²SCAN", "program": "dft", "energy_above_hull_meV_per_atom": 0, "magnetic_order": "none"}, "notes_on_the_results": {"notes": ["By Löwdin's projections, In1's p orbital along the axis of Vzz holds 0.43 electrons, and the two across it 0.42 each on average; In2's p orbital along the axis of Vzz holds 0.43 electrons, and the two across it 0.41 each on average; In3's p orbital along the axis of Vzz holds 0.41 electrons, and the two across it 0.43 each on average. These counts move charge from anions to cations, so they compare only between sites with like neighbours, and to about 0.03 electron. In our tests an imbalance of under 0.2 electron followed the gradient poorly.", "Where the asymmetry is near 1, Vzz's sign and axis say little.", "The remaining notes are on the crystal's structure and ground state.", "Learned potentials relaxed some other structures of this formula and put them higher, and DFT didn't calculate them, so one may still be lower."]}, "run_times": {"this_property": ["r²SCAN single point with electric field gradients (30 atoms, 120 k-points): 15 s on 16 vCPUs (AMD EPYC).", "r²SCAN single point (30 atoms, 120 k-points): 19 s on 16 vCPUs (AMD EPYC).", "Together these used 9.1 vCPU-minutes."]}}